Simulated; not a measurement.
{"series": "Capture at the levels of As_Si–Mg_Si in 4H-SiC", "what_changes": "the charge", "about": "These values are gathered from the members' own records, and the series may have further members that aren't given here. A pair of members is compared in the methods that have both. The methods disagree on it if two put it in opposite orders, each by more than any stated margin, and it's otherwise too close to tell if one is within that margin. Signs are counted likewise. A percentage is null where the mean size is within the margin. Agreement between methods doesn't show that they're right.", "quantities": [{"quantity": "the level above the valence band, in eV", "methods_and_checks": ["DFT, in supercells of 120 to 224 sites, with the screened hybrid HSE06, r²SCAN with 1/ε∞ of exact exchange (DD-r²SCAN), the middle-range hybrid HISS and plain r²SCAN. Each has its own band edges and its own curves, along the line between the two charges' minima. A small v is a vacancy. HSE06's levels passed their lab check, missing 55 measured ones, mostly in Si, Ge and GaN, by 0.13 eV on average (10% of the gap), while HISS's and r²SCAN's failed it. HSE06's differences within a host missed by 0.14 eV, nearly their own mean size, its only three in oxides were about 0.4 eV too shallow, and no gate oxide or silicon nitride was checked."], "members": [{"member": "(+1/0)", "note": "It lies on the hexagonal site of Si and the quasi-cubic site of Si.", "HSE06": 0.35, "DD-r²SCAN": 0.49, "HISS": 0.55, "r²SCAN": 0.12}, {"member": "(0/-1)", "note": "It lies on the quasi-cubic site of Si and the quasi-cubic site of Si.", "HSE06": 0.78, "DD-r²SCAN": 0.94, "HISS": 1.05, "r²SCAN": 0.5}], "agreement": {"margin": 0.03, "all methods": {"on_each_member's_sign": {"agree": 2, "disagree": 0}, "on_each_pair's_order": {"disagree": 0}}, "DD-r²SCAN against HSE06": {"on_each_member's_sign": {"agree": 2, "disagree": 0}, "on_each_pair's_order": {"disagree": 0}, "mean_difference": 0.15, "mean_absolute_difference_as_percent_of_the_mean_size": 26.5, "mean_absolute_difference_in_changes_between_members_as_percent_of_their_mean_size": 4.7}, "HISS against HSE06": {"on_each_member's_sign": {"agree": 2, "disagree": 0}, "on_each_pair's_order": {"disagree": 0}, "mean_difference": 0.235, "mean_absolute_difference_as_percent_of_the_mean_size": 41.6, "mean_absolute_difference_in_changes_between_members_as_percent_of_their_mean_size": 16.3}, "r²SCAN against HSE06": {"on_each_member's_sign": {"agree": 2, "disagree": 0}, "on_each_pair's_order": {"disagree": 0}, "mean_difference": -0.255, "mean_absolute_difference_as_percent_of_the_mean_size": 45.1, "mean_absolute_difference_in_changes_between_members_as_percent_of_their_mean_size": 11.6}}}, {"quantity": "the mean of the two charges' relaxation energies, in eV", "methods_and_checks": ["DFT, in supercells of 120 to 224 sites, with the screened hybrid HSE06, r²SCAN with 1/ε∞ of exact exchange (DD-r²SCAN), the middle-range hybrid HISS and plain r²SCAN. Each has its own band edges and its own curves, along the line between the two charges' minima. A small v is a vacancy. These missed their lab check: 20 in HSE06, mostly in GaN, were too large by 0.17 eV on average (53% of their mean), as an offset and not a factor, though changes within a host were good to 28%."], "members": [{"member": "(+1/0)", "note": "It lies on the hexagonal site of Si and the quasi-cubic site of Si.", "HSE06": 0.3, "HISS": 0.43, "r²SCAN": 0.2}, {"member": "(0/-1)", "note": "It lies on the quasi-cubic site of Si and the quasi-cubic site of Si.", "HSE06": 0.38, "DD-r²SCAN": 0.4, "HISS": 0.49, "r²SCAN": 0.27}]}, {"quantity": "the classical barrier to capturing a hole, in eV, where the level is in the gap and the curves give one under 2.5", "methods_and_checks": ["DFT, in supercells of 120 to 224 sites, with the screened hybrid HSE06, r²SCAN with 1/ε∞ of exact exchange (DD-r²SCAN), the middle-range hybrid HISS and plain r²SCAN. Each has its own band edges and its own curves, along the line between the two charges' minima. A small v is a vacancy. These missed their lab check: half of 16 in HSE06 were 0.12 to 2.3 eV where the measured activation energy is under 0.09, so a high one doesn't show that the real capture is slow."], "members": [{"member": "(+1/0)", "note": "It lies on the hexagonal site of Si and the quasi-cubic site of Si. HISS's rests on an extended curve.", "HSE06": 0.0, "DD-r²SCAN": 0.05, "HISS": 0.01, "r²SCAN": 0.01}, {"member": "(0/-1)", "note": "It lies on the quasi-cubic site of Si and the quasi-cubic site of Si. HSE06's, DD-r²SCAN's, HISS's and r²SCAN's rest on an extended curve."}]}]}